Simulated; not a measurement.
{"film": "amorphous In–Ga–Zn oxide (In:Ga:Zn = 1:3:6)", "defect": "one added H", "method": "Plane-wave PAW DFT in VASP 6.6.1, with the potentials In_d, Ga_d_GW, Zn, O and H, at 450 eV, in a periodic amorphous cell of about 72 metal atoms, made self-consistent at the one k-point (¼, ¼, ¼). Each run begins with a rough one in PBEsol, which in a charged cell gives a BRMIX warning, as it starts from neutral atoms. Every run is a single point at a structure that r²SCAN relaxed in our DFT code, in a cell that a learned potential had quenched. A defect's structure is a minimum from a search about one site. It needn't be the lowest there, nor its charge the stable one. The cell has one defect for about 100 O, and a uniform background cancels any charge. Its O are matched to the perfect film's by the least movement, which also names any vacant site, and a distance from the defect is from the nearest of that site and its H. The O K edge is the absorption of X-rays by one O's 1s electron, in the dipole approximation, as the mean of three polarisations. The cell is made self-consistent, without spin, with a whole 1s electron or half of one taken from that O and from the cell, in the meta-GGA r²SCAN or LAK. With that density held, the empty levels are found at four special k-points. A line's energy is its level, plus the cost in total energy of the whole hole in the same functional, plus one constant for each method, which puts crystalline ZnO's highest peak at 537.6 eV, the median of seven published spectra, which span 1.1 eV. Lines are Gaussians, 1 eV wide at half height, and there are no vibrations or excitations of a second electron. Everything is for 528 to 548 eV. The edge is where the cross-section first reaches 0.25 Mb, the mean energy is weighted by it, and a peak is a maximum that stands out by 3% of the highest. An initial-state shift is the depth of r²SCAN's 1s level with no hole, less the mean in the perfect cell. For that, the levels of the half of the atoms that lie furthest from the defect are aligned with the perfect cell's. The O is the hydroxyl's, or at a vacancy the one within 4 Å whose level the vacancy changes most, up or down. It's compared with the O at the same site of the perfect film. A film's spectrum would be the mean over all its O. The initial-state shifts aren't corrected for the charged defect's periodic images or background. In, Ga and Zn count as bonded to O within 2.65, 2.35 and 2.5 Å, and to H within 2.45, 2.2 and 2.25, and H to O within 1.3.", "film's_making": "The film is modelled by 8 cubic, periodic and stoichiometric cells of 154 atoms, with no surface and no hydrogen of their own. A learned potential cooled each from a melt, at 10 K/ps from 1,900 to 700 K, at no pressure. r²SCAN relaxed the cells to zero pressure, though a cube keeps a shear stress of about 1 GPa, and aged them: it put a vacancy (neutral, and +2) or a proton at each O, or a hydride beside each metal atom, relaxed, undid that and relaxed again, and kept any form that was over 0.04 eV lower with no O–O or metal–metal bond. A wider search can still find lower ones. A sputtered or ALD film isn't made so, and its structure may differ.", "known_errors": "At three sites in r²SCAN with a whole hole, a 3×3×3 mesh in place of the four k-points changed the cross-section by 1% on average, and moved the edge and peaks by at most 0.1 eV, though a faint peak can come or go. No larger cell was tried, and no second code has repeated a spectrum.", "lab_check": "Six measured peaks of crystalline β-Ga₂O₃, In₂O₃ and Mg(OH)₂ were compared with our nearest ones. On the scale that we had fixed beforehand, from the highest peaks of ZnO and MgO, r²SCAN's with a whole hole were 1.0 eV off on average, or 30% of the peaks' spacing, which misses our bar of 15%. That matched different peaks of MgO, so after seeing the spectra we set the scale here on ZnO alone. On it the miss is 0.5 eV (15%) with a whole hole in either functional, which is no fresh test. Half a hole does as well on the oxides, but gives no separate first peak in the hydroxide. The heights weren't checked, and we found no measured spectrum of a film like these or of a defect.", "series": "O K edges: added H atoms in amorphous In–Ga–Zn oxide (In:Ga:Zn = 1:3:6)", "cell": {"name": "cell 4, site 70", "atoms_with_no_defect": "In7 Ga21 Zn42 O84", "side_Å": 12.47, "film's_density_g/cm³": 5.44}, "charge": "+1", "hydrogen_is": "a hydroxyl", "atoms_within_4_Å_of_the_defect_or_described_below,_by_their_numbers_in_this_cell,_xyz_in_Å": "H 154: 0.00 0.00 0.00; O 149: 0.81 -0.29 0.50; O 118: -1.36 0.85 -1.03; Zn 31: 0.87 1.06 1.97; Zn 61: 2.33 0.14 -0.91; Zn 51: 0.26 -2.32 1.12; O 122: -1.33 -2.24 0.03; Zn 39: -2.30 1.53 0.54; O 146: -0.74 2.14 1.68; O 85: 1.48 1.87 -1.60; Zn 38: -0.41 2.36 -1.63; O 84: -2.59 -0.12 1.79; Zn 66: -0.69 -2.57 -1.72; Ga 24: -2.89 -1.40 0.41; Zn 36: -2.34 -0.06 -2.39; O 70: 3.13 -1.65 -0.40; O 117: -1.26 -1.50 -3.25; O 72: 0.28 0.68 3.79; O 101: 2.53 2.01 2.30", "about_this_form": ["The film doesn't go back once this defect is undone, so its changes include a lasting rearrangement."], "O": "atom 149", "is": "a hydroxyl's O", "neighbours_(and_how_many_O_each_metal_has)": "Zn at 2.00 Å (4 O), Zn at 2.12 Å (5 O), Zn at 2.19 Å (5 O); H at 0.990 Å", "from_the_defect_Å": 0.99, "in_the_perfect_film": "Ga at 1.90 Å (4 O), Zn at 1.99 Å (4 O), Zn at 2.02 Å (4 O), Zn at 2.10 Å (5 O)", "moved_from_there_Å": 1.15, "initial-state_shift_in_r²SCAN_eV": 0.81, "of_which_the_change_from_the_perfect_film_eV": 0.57, "absorption_in_the_perfect_film": {"cross-section_in_Mb_at_every_0.5_eV_from_528_eV": {"r²SCAN, whole hole": "0.00 0.00 0.00 0.00 0.00 0.00 0.01 0.05 0.13 0.30 0.53 0.72 0.89 1.02 1.06 1.05 0.96 0.86 0.82 0.84 0.92 0.87 0.74 0.65 0.54 0.45 0.41 0.43 0.46 0.45 0.44 0.44 0.43 0.42 0.42 0.41 0.37 0.32 0.29 0.29 0.29", "r²SCAN, half a hole": "0.00 0.00 0.00 0.00 0.00 0.01 0.04 0.10 0.20 0.34 0.48 0.60 0.73 0.87 1.03 1.13 1.11 1.00 0.89 0.94 1.07 1.07 1.08 0.97 0.74 0.59 0.55 0.56 0.57 0.57 0.57 0.55 0.53 0.54 0.54 0.50 0.43 0.38 0.36 0.34 0.34", "LAK, whole hole": "0.00 0.00 0.00 0.00 0.00 0.00 0.02 0.07 0.17 0.34 0.55 0.72 0.89 1.01 1.02 0.99 0.91 0.81 0.78 0.83 0.91 0.84 0.69 0.60 0.50 0.43 0.39 0.41 0.44 0.45 0.42 0.43 0.44 0.43 0.42 0.40 0.36 0.32 0.29 0.28 0.29"}, "peaks_in_eV_(and_Mb)": {"r²SCAN, whole hole": "535.2 (1.06), 538.1 (0.92), 542.1 (0.46)", "r²SCAN, half a hole": "535.6 (1.13), 538.2 (1.09)", "LAK, whole hole": "534.9 (1.02), 538.0 (0.91), 542.2 (0.45)"}, "edge_eV": {"r²SCAN, whole hole": 532.37, "r²SCAN, half a hole": 532.19, "LAK, whole hole": 532.27}, "mean_energy_eV": {"r²SCAN, whole hole": 538.7, "r²SCAN, half a hole": 539.05, "LAK, whole hole": 538.66}}, "absorption_with_the_defect": {"cross-section_in_Mb_at_every_0.5_eV_from_528_eV": {"r²SCAN, whole hole": "0.00 0.00 0.00 0.00 0.00 0.00 0.00 0.00 0.00 0.02 0.08 0.23 0.44 0.71 0.96 1.04 0.91 0.87 1.16 1.56 1.55 1.26 0.91 0.66 0.59 0.59 0.59 0.59 0.54 0.46 0.43 0.44 0.45 0.40 0.33 0.29 0.30 0.33 0.34 0.35 0.35", "r²SCAN, half a hole": "0.00 0.00 0.00 0.00 0.00 0.00 0.00 0.00 0.02 0.05 0.13 0.23 0.36 0.57 0.84 0.95 0.84 0.75 0.74 0.79 0.98 1.31 1.47 1.31 1.12 1.01 0.93 0.85 0.76 0.68 0.63 0.64 0.60 0.49 0.40 0.37 0.39 0.41 0.41 0.42 0.40", "LAK, whole hole": "0.00 0.00 0.00 0.00 0.00 0.00 0.00 0.00 0.00 0.02 0.08 0.24 0.47 0.73 0.95 1.01 0.89 0.87 1.19 1.58 1.51 1.21 0.88 0.64 0.58 0.58 0.57 0.57 0.52 0.44 0.41 0.41 0.43 0.40 0.34 0.30 0.30 0.33 0.34 0.34 0.35"}, "peaks_in_eV_(and_Mb)": {"r²SCAN, whole hole": "535.4 (1.05), 537.7 (1.61)", "r²SCAN, half a hole": "535.4 (0.95), 538.9 (1.47)", "LAK, whole hole": "535.3 (1.01), 537.6 (1.61)"}, "edge_eV": {"r²SCAN, whole hole": 533.56, "r²SCAN, half a hole": 533.61, "LAK, whole hole": 533.52}, "mean_energy_eV": {"r²SCAN, whole hole": 539.26, "r²SCAN, half a hole": 539.93, "LAK, whole hole": 539.24}}, "change_from_the_perfect_film_eV": {"edge": {"r²SCAN, whole hole": 1.19, "r²SCAN, half a hole": 1.42, "LAK, whole hole": 1.26}, "mean energy": {"r²SCAN, whole hole": 0.57, "r²SCAN, half a hole": 0.88, "LAK, whole hole": 0.57}}, "run_times": ["r²SCAN ground state, with core levels and field gradients, in VASP, 2 runs (154 to 155 atoms): 441 to 477 s each on 16 vCPUs (Intel Xeon).", "r²SCAN single point with a core hole, and its absorption at that density, in VASP, 2 runs (154 to 155 atoms): 1,594 to 3,791 s each on 16 vCPUs (AMD EPYC, Intel Xeon).", "r²SCAN single point with half a core hole, and its absorption at that density, in VASP, 2 runs (154 to 155 atoms): 1,799 to 2,201 s each on 16 vCPUs (AMD EPYC).", "LAK single point with a core hole, and its absorption at that density, in VASP, 2 runs (154 to 155 atoms): 1,730 to 2,232 s each on 16 vCPUs (Intel Xeon).", "LAK ground state, with core levels and field gradients, in VASP, 2 runs (154 to 155 atoms): 521 to 771 s each on 16 vCPUs (AMD EPYC, Intel Xeon)."]}